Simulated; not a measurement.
{"formula": "BaV2O6·H2O", "space_group": "P2_12_12_1", "property": "relaxed structure and ground state", "method": {"name": "optB88-vdW", "program": "VASP 6.6.1", "in_general": "The crystal is relaxed with density functional theory in VASP, a plane-wave PAW code, using optB88-vdW, a nonlocal van der Waals functional, with spin. DFT starts from a learned potential's guess (PET-MAD or PET-OMat) where that lies near the starting structure, and from the starting structure too where the guess goes far. A few collinear magnetic orders are tried wherever a moment survives, and the relaxation keeps the starting symmetry unless such an order lowers it. All this is at 0 K, for perfectly ordered crystals, without zero-point energy, spin–orbit coupling or a Hubbard U. VASP gives the energies, forces and stresses, and our own optimiser moves the atoms and the cell, with the stress corrected for the finite cutoff."}, "values": {"volume_Å3_per_atom": 13.57, "density_g_per_cm3": 3.6, "formation_energy_eV_per_atom": -2.416, "band_gap_eV": 3.05, "least_direct_gap_eV": 3.08, "magnetic_order": "none"}, "structure": {"cell": {"a": 7.383, "b": 9.013, "c": 9.787}, "sites": [["Ba", "4a", 0.2359, 0.1032, 0.4732], ["V", "4a", 0.0322, 0.7707, 0.6771], ["V", "4a", 0.2209, 0.4956, 0.4916], ["O", "4a", 0.0061, 0.2361, 0.6591], ["O", "4a", 0.053, 0.5946, 0.5905], ["O", "4a", 0.1011, 0.3791, 0.3943], ["O", "4a", 0.1012, 0.8574, 0.3388], ["O", "4a", 0.1423, 0.6054, 0.0871], ["O", "4a", 0.1566, 0.3757, 0.8877], ["O", "4a", 0.2182, 0.8732, 0.671], ["H", "4a", 0.0131, 0.8697, 0.2635], ["H", "4a", 0.1515, 0.7577, 0.328]], "relaxed_in": "optB88-vdW", "starting_structure": "one from the Crystallography Open Database (Avtamonova et al., Izvestiya Akademii Nauk SSSR, Neorganicheskie Materialy, 1988), to which we added H by geometry", "before_relaxation": {"space_group": "P2_12_12_1", "cell": {"a": 7.412, "b": 9.011, "c": 9.741}, "sites": [["Ba", "4a", 0.2448, 0.0999, 0.4794], ["V", "4a", 0.0343, 0.7667, 0.6771], ["V", "4a", 0.2296, 0.4954, 0.4953], ["O", "4a", 0.0089, 0.2387, 0.6584], ["O", "4a", 0.054, 0.5894, 0.5916], ["O", "4a", 0.118, 0.3785, 0.396], ["O", "4a", 0.125, 0.861, 0.321], ["O", "4a", 0.1341, 0.6052, 0.0925], ["O", "4a", 0.144, 0.3736, 0.8959], ["O", "4a", 0.2213, 0.8639, 0.6709], ["H", "4a", 0.0615, 0.8351, 0.2348], ["H", "4a", 0.1735, 0.7696, 0.3637]]}}, "notes_on_the_results": {"notes": ["Relaxed BaV₂O₆·H₂O: space group P2_12_12_1, 48 atoms in the primitive cell, 13.57 Å³ per atom, 3.60 g/cm³", "Neighbours: Ba has 10 O at 2.76 to 3.01 Å. V1 and V2 have 4 O at 1.65 to 1.81 Å [VO₄ tetrahedron, angles 105 to 114°]. O1, O3, O5 and O7 have 1 V at 1.65 to 1.67 Å and 2 Ba at 2.76 to 3.00 Å. O2 has 2 V at 1.81 Å (138° apart) and 1 Ba at 3.01 Å. O4 has 2 H at 0.98 and 0.99 Å (106° apart) and 1 Ba at 2.76 Å. O6 has 2 V at 1.79 and 1.80 Å (159° apart). H1 and H2 have 1 O at 0.98 to 0.99 Å, and face 1 O at 1.76 to 1.95 Å (O–H···O 144 to 167°). The shortest V–V distance is 3.37 Å and Ba–V 3.54 Å.", "DFT ends in this structure both from the starting structure and from a learned potential's guess.", "Formation energy: −2.416 eV per atom, from bcc Ba (space group Im-3m), bcc V (space group Im-3m), O₂ molecules and H₂ molecules.", "Magnetism: no moments survive from a start with parallel spins.", "Band gap (optB88-vdW): 3.05 eV, indirect, from Γ to the zone-boundary point k = (0.5, 0.5, 0). The least direct gap is 3.08 eV, at Γ. Here k is in the reciprocal axes of the conventional cell."]}, "run_times": {"this_calculation": ["The learned potential PET-OMat, first guess at the structure, which DFT may not use (48 atoms): 13 s on 4 vCPUs (Intel Xeon).", "VASP, optB88-vdW single point, 3 runs (48 atoms): from 4.7 min (8 k-points, spin-polarised, light settings) to 8.4 min (36 k-points) on 32 vCPUs (AMD EPYC), summing to 19 min.", "The learned potential PET-OMat, finite-difference Hessian to precondition DFT's relaxation, 2 runs (48 atoms): 16 to 17 s each on 4 vCPUs.", "VASP, optB88-vdW relaxation, 2 runs (48 atoms, 8 k-points): 30 min (10 steps) and 48 min (14 steps) on 32 vCPUs (AMD EPYC).", "VASP, optB88-vdW single point with band energies (48 atoms, 3×3×3 k-mesh, bands at 51 k-points): 21 min on 32 vCPUs (Intel Xeon).", "Together these used 63 vCPU-hours."]}}